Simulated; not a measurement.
{"material": "amorphous Si₄₈Al₃₂B₂₀ oxide", "nominal_atomic_percent": {"Al": 11.68, "B": 7.3, "O": 63.5, "Si": 17.52}, "how_its_cells_were_made": "The learned potential PET-MAD-S 1.6 cooled 6 melts of about 100 atoms (starting temperature 4100 to 4400 K) at 110 to 120 K/ps, with its pressure corrected to DFT's, to 45% of their starting temperature, and then to 300 K in a few ps. VASP, in r²SCAN+rVV10 without spin, then relaxed each glass's atoms and volume at 0 K. Springs kept the hot anions from pairing. So fast a quench leaves more disorder than a real glass has, and the composition may really crystallise or unmix.", "cell": "Number 4 of 6. One cell's values scatter about the glass's.", "atoms_in_the_cell": {"Al": 11, "B": 7, "O": 63, "Si": 18}, "structure": {"method": "A learned potential's quench, last relaxed in r²SCAN+rVV10 by our DFT code.", "cubic_cell_side_angstrom": 11.062, "positions_angstrom": {"Al": [[3.48, 5.63, 5.66], [6.86, 6.53, 1.55], [7.5, 4.07, 3.22], [10.6, 10.6, 1.94], [3.93, 2.74, 7.34], [1.33, 9.2, 7.62], [4.99, 6.03, 8.25], [7.92, 3.46, 0.62], [5.64, 4.16, 5.13], [8.9, 1.89, 9.67], [5.27, 9.19, 8.8]], "B": [[3.6, 11.06, 10.28], [10.19, 8.29, 6.22], [7.02, 6.76, 4.23], [10.1, 9.67, 4.46], [1.11, 2.96, 8.5], [4.79, 2.82, 2.76], [0.77, 5.84, 5.09]], "O": [[10.7, 2.42, 4.01], [5.42, 9.09, 7.06], [6.74, 9.4, 9.66], [9.33, 0.3, 9.23], [4.74, 6.6, 6.56], [0.46, 10.12, 8.95], [0.57, 7.39, 1.6], [9.49, 2.89, 6.32], [7.64, 4.9, 1.63], [8.09, 1.53, 0.12], [8.99, 0.07, 2.23], [0.51, 4.1, 8.9], [4.19, 3.76, 2.0], [9.31, 8.76, 9.85], [3.97, 1.34, 6.3], [6.82, 3.32, 6.12], [6.19, 4.88, 8.49], [4.19, 0.19, 0.43], [3.34, 5.56, 8.67], [7.47, 7.37, 0.18], [9.4, 8.79, 5.21], [0.37, 8.84, 6.29], [1.9, 6.2, 5.73], [4.21, 10.01, 2.73], [0.4, 5.18, 0.23], [4.05, 5.36, 4.03], [6.88, 7.52, 5.38], [2.29, 2.81, 7.91], [2.17, 8.43, 3.39], [2.39, 0.67, 10.05], [2.27, 7.01, 10.71], [7.82, 2.79, 8.46], [9.83, 7.31, 7.09], [8.52, 5.08, 7.19], [9.78, 5.9, 9.35], [2.25, 8.0, 8.29], [10.66, 9.16, 3.21], [4.22, 4.1, 6.22], [5.82, 3.19, 3.64], [5.06, 2.51, 8.62], [6.53, 3.49, 10.67], [4.51, 8.22, 4.62], [4.63, 7.53, 9.25], [0.39, 1.76, 8.76], [2.02, 10.92, 7.4], [2.98, 10.18, 5.14], [0.19, 4.64, 5.36], [4.37, 1.54, 2.72], [2.48, 5.67, 1.9], [0.2, 6.71, 4.15], [8.94, 4.28, 4.13], [1.52, 1.25, 5.23], [7.38, 7.27, 3.06], [0.79, 0.45, 2.71], [6.41, 0.24, 1.81], [10.34, 10.96, 4.77], [7.87, 2.53, 2.23], [10.78, 10.38, 0.28], [9.49, 3.5, 10.52], [4.05, 10.27, 9.31], [6.69, 5.39, 4.33], [5.12, 6.25, 1.69], [7.66, 7.2, 8.6]], "Si": [[10.09, 3.59, 4.94], [6.26, 3.42, 9.12], [4.01, 5.35, 2.39], [10.58, 4.68, 10.03], [7.83, 0.99, 1.65], [0.35, 1.01, 4.15], [7.76, 8.2, 9.93], [3.47, 9.24, 3.93], [8.14, 3.53, 6.94], [1.45, 6.27, 0.82], [4.8, 0.21, 1.9], [1.38, 0.48, 8.83], [5.45, 7.99, 5.92], [3.01, 7.01, 9.28], [10.1, 10.15, 9.92], [8.93, 6.37, 8.04], [0.69, 7.86, 3.14], [2.72, 0.47, 5.95]]}}, "density": {"method": "The volume that VASP's r²SCAN+rVV10 gave after the learned potential's quench.", "known_error": "It was 4% from the measured density (root mean square) in 45 oxide glasses and dense films.", "g_per_cm3": 2.31}, "thermal_conductivity": {"method": "Calculated by the harmonic theory of Allen and Feldman, in r²SCAN+rVV10 without spin, by our plane-wave PAW DFT code. That relaxed the cell's atoms again at its volume, to 0.003 eV/Å, and found its force constants by perturbation theory, at 500 eV and Γ. They were interpolated to 4×4×4 wavevectors, with the long-ranged forces of the Born charges. A mode's diffusivity sums its couplings to the others by the heat flux, and we gave that sum's delta function a Gaussian's standard deviation of 1.6 meV, which is four spacings of the lower half of the modes. The modes have Bose–Einstein statistics, and the structure is frozen at every temperature. Anharmonicity, the long free paths of sound waves, any electrons' heat and a film's interfaces are left out.", "known_error": "It usually reads low, and it failed its check on films. For about 55 bulk oxide glasses at room temperature, it gave a median 0.8 of the measured value, and 0.65 to 1.1 for eight in ten. About a quarter of those were measured as diffusivities, which we multiplied by our own heat capacities. For 19 oxide and nitride films the median was 0.8 too, but that range was 0.5 to 1.6, and it predicted the changes between one laboratory's films no better than assuming none. In–Zn and In–Ga–Zn oxides read 0.45 to 0.75, and no oxide of Hf or Zr could be checked. Other temperatures are nearly unchecked, and the cold values can be much lower still, as Si₃N₄'s was at 100 K.", "at_300_k_w_per_m_k": 0.876, "along_x_y_and_z_at_300_k_w_per_m_k": [0.856, 0.832, 0.94], "by_temperature_w_per_m_k": {"100 K": 0.43, "150 K": 0.601, "200 K": 0.722, "250 K": 0.81, "300 K": 0.876, "400 K": 0.965, "500 K": 1.02, "600 K": 1.06}}, "dielectric_response": {"method": "Perturbation theory in r²SCAN+rVV10 by our DFT code, on a shifted 2×2×2 mesh, with the ions' part from the harmonic modes at Γ. One soft mode can dominate that part in a cell.", "known_error": "These weren't themselves checked against measurements. In 356 oxide cells both constants were a median 2% above those of a method in VASP, whose static constant erred by about 25% against measured oxides. That one was 1.6 to 1.8 times too high for five of nine films with much La or Zr, and only 0.4 to 0.6 of the four highest measured constants, those of Nb₂O₅, SrTa₂O₆, LaLuO₃ and a bismuth borate.", "electronic_dielectric_constant": 2.26, "static_dielectric_constant": 4.78, "mean_born_charges_e": {"Al": 2.69, "B": 2.19, "O": -1.64, "Si": 3.23}}, "run_times": ["r²SCAN+rVV10 relaxation, perturbation theory with a field and Allen–Feldman sums in our DFT code (99 atoms): 471 s on 16 vCPUs (AMD EPYC)."]}